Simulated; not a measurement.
{"formula": "GdPoI", "space_group": "Pmmn", "property": "Mössbauer parameters", "of": {"nucleus": "155Gd"}, "method": {"name": "r²SCAN+rVV10", "program": "dft", "known_error": "In our tests its isomer shifts missed 17 measured ones by 0.02 mm/s on average, of a range of 0.7."}, "notes": ["The parameters are for atoms at rest. Velocities are for the γ ray of 86.5 keV. The coupling is eQVzz, for the ground level's tabulated quadrupole moment Q of +1270 mb (Stone, IAEA, INDC(NDS)-0833, 2021).", "The isomer shift is against a source in SmPd₃, from the density at the nucleus by a straight line that is fitted to the measured shifts of 17 sites. Thirteen of those sites are in closely related silicides, and none is in an oxide. In our tests on three metals, Vzz was 0.4 to 1.6 times the measured one.", "Spin–orbit coupling is left out, which can move the gradients at and beside Gd, Po and I. In our tests it moved some heavy elements' by next to nothing, and Bi's in Bi₂Se₃ by over half.", "The gradients are those of the magnetic state, whose order, uneven filling of the orbitals or slight distortion can give a site a gradient or an asymmetry that the structure's symmetry forbids.", "The remaining notes are on the crystal's structure and ground state.", "Nearly all the compounds of Po from which the hull is built are copies of like elements' compounds, so a missing competing phase is likelier than usual.", "Without spin–orbit coupling, the gap in r²SCAN+rVV10 of a compound of Pb, Bi or Po can be far wider than the real one, as it is in PbTe and Bi₂Te₃.", "With spin–orbit coupling a gap in r²SCAN+rVV10 is usually too narrow, so it needn't be nearer the real one than the gap without.", "r²SCAN+rVV10 can choose the wrong magnetic order, or give one to a crystal that really has none."], "caution": "The crystal's structure or ground state is in some doubt; see the notes after the results.", "structure": {"origin_choice": 2, "cell": {"a": 4.4, "b": 6.295, "c": 8.687}, "sites": [["Gd", "2a", 0.25, 0.25, 0.1358], ["Po", "2b", 0.25, 0.75, 0.1296], ["I", "2b", 0.25, 0.75, 0.6187]], "relaxed_in": "r²SCAN+rVV10", "starting_structure": "a guess, made by putting other elements into another crystal's structure, with its cell estimated from like compounds, by learned potentials and a fit to DFT's volumes"}, "values": {"sites": {"Gd": {"isomer_shift_mm_per_s": 0.55, "quadrupole_coupling_mm_per_s": 2.1, "Vzz_1e21_V_per_m2": 4.77, "asymmetry": 0.05, "Vzz_axis": "along b (towards a neighbouring Po)"}}}, "ground_state": {"method": "r²SCAN+rVV10", "program": "dft", "energy_above_hull_meV_per_atom": 9, "magnetic_order": "antiferromagnetic"}, "notes_on_the_results": {"notes": ["No hyperfine field is given, since in our tests at Eu and Gd its contact part was 3 to 8 times the whole measured field.", "The remaining notes are on the crystal's structure and ground state.", "The crystal's relaxation moved far from the starting structure."]}, "run_times": {"this_property": ["r²SCAN+rVV10 single point with electric field gradients (12 atoms, 72 k-points, spin-polarised): 71 s on 16 vCPUs (Intel Xeon)."]}}